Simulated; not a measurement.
{"formula": "Rb3Nb2AsSe11", "space_group": "Cc", "property": "relaxed structure and ground state", "method": {"name": "vdW-DF2", "program": "VASP 6.6.1", "in_general": "The crystal is relaxed with density functional theory in VASP, a plane-wave PAW code, using vdW-DF2, a nonlocal van der Waals functional, with spin. DFT starts from a learned potential's guess (PET-MAD or PET-OMat) where that lies near the starting structure, and from the starting structure too where the guess goes far. A few collinear magnetic orders are tried wherever a moment survives, and the relaxation keeps the starting symmetry unless such an order lowers it. All this is at 0 K, for perfectly ordered crystals, without zero-point energy, spin–orbit coupling or a Hubbard U. VASP gives the energies, forces and stresses, and our own optimiser moves the atoms and the cell, with the stress corrected for the finite cutoff."}, "structure": {"cell": {"a": 15.791, "b": 13.773, "c": 10.412, "beta": 100.16}, "sites": [["Rb", "4a", 0, 0.0687, 0], ["Rb", "4a", 0.1178, 0.4167, 0.7567], ["Rb", "4a", 0.247, 0.0772, 0.6709], ["Nb", "4a", 0.1992, 0.2274, 0.2745], ["Nb", "4a", 0.3865, 0.2937, 0.0901], ["As", "4a", 0.4644, 0.1513, 0.8242], ["Se", "4a", 0.0339, 0.1691, 0.6761], ["Se", "4a", 0.0913, 0.3062, 0.0759], ["Se", "4a", 0.1197, 0.3489, 0.4258], ["Se", "4a", 0.1303, 0.0821, 0.3323], ["Se", "4a", 0.2059, 0.2006, 0.018], ["Se", "4a", 0.3022, 0.4587, 0.0225], ["Se", "4a", 0.3077, 0.4046, 0.2463], ["Se", "4a", 0.3271, 0.2522, 0.4817], ["Se", "4a", 0.3668, 0.1616, 0.2972], ["Se", "4a", 0.397, 0.3132, 0.8327], ["Se", "4a", 0.3993, 0.098, 0.0188]], "relaxed_in": "vdW-DF2", "starting_structure": "a measured one from the Crystallography Open Database", "before_relaxation": {"space_group": "Cc", "cell": {"a": 15.111, "b": 13.242, "c": 10.041, "beta": 99.77}, "sites": [["Rb", "4a", 0, 0.0679, 0], ["Rb", "4a", 0.1149, 0.4234, 0.7541], ["Rb", "4a", 0.2502, 0.0785, 0.6734], ["Nb", "4a", 0.2013, 0.2259, 0.2726], ["Nb", "4a", 0.3851, 0.2929, 0.0881], ["As", "4a", 0.4683, 0.157, 0.822], ["Se", "4a", 0.0344, 0.1689, 0.6731], ["Se", "4a", 0.0906, 0.3072, 0.0764], ["Se", "4a", 0.1208, 0.3407, 0.4305], ["Se", "4a", 0.131, 0.0796, 0.3308], ["Se", "4a", 0.2054, 0.2043, 0.0143], ["Se", "4a", 0.2986, 0.4602, 0.025], ["Se", "4a", 0.3064, 0.4039, 0.2467], ["Se", "4a", 0.3319, 0.2492, 0.4788], ["Se", "4a", 0.3697, 0.1599, 0.2932], ["Se", "4a", 0.3976, 0.3171, 0.8299], ["Se", "4a", 0.4001, 0.0993, 0.0108]]}}, "values": {"volume_Å3_per_atom": 32.78, "density_g_per_cm3": 4.13, "formation_energy_eV_per_atom": -0.775, "band_gap_eV": 1.09, "least_direct_gap_eV": 1.15, "magnetic_order": "none"}, "measured": ["Measured at an unlisted temperature: a = 15.111 Å, b = 13.242 Å, c = 10.041 Å and β = 99.77° (Do and Kanatzidis, Journal of Alloys and Compounds 381, 41, 2004; COD 1536471). The relaxed volume is 12.6% larger. In the measured cell, the relaxed fractional coordinates put every atom within 0.13 Å of its measured place."], "notes_on_the_results": {"notes": ["Relaxed Rb₃Nb₂AsSe₁₁: space group Cc, 34 atoms in the primitive cell, 32.78 Å³ per atom, 4.13 g/cm³", "Neighbours: Rb1 has 10 Se at 3.52 to 4.13 Å [1 more Se at 4.39 Å]. Rb2 has 10 Se at 3.57 to 4.24 Å and 1 As at 4.17 Å [2 more Se at 4.46 to 4.57 Å]. Rb3 has 10 Se at 3.48 to 4.20 Å and 1 As at 3.67 Å [2 more Se at 4.76 to 4.77 Å]. Nb1 has 7 Se at 2.40 to 3.03 Å [distorted NbSe₇ pentagonal bipyramid]. Nb2 has 7 Se at 2.40 to 3.10 Å [distorted NbSe₇ pentagonal bipyramid]. As has 3 Se (1 at 2.48, 1 at 2.49 and 1 at 2.54 Å) and 2 Rb at 3.67 and 4.17 Å. Se1 and Se4 have 1 Nb at 2.40 Å and 4 Rb at 3.48 to 3.77 Å. Se2 has 1 Se at 2.48 Å, 1 Nb at 2.67 Å (Se–Se–Nb 64°) and 3 Rb (1 at 3.61, 1 at 3.75 and 1 at 4.24 Å). Se3 has 1 As at 2.49 Å, 1 Nb at 2.75 Å (As–Se–Nb 106°) and 2 Rb at 3.57 and 3.68 Å. Se5 has 1 Se at 2.48 Å, 2 Nb at 2.72 and 3.10 Å and 4 Rb (1 at 3.70, 1 at 4.11 and 2 at 4.15 Å). Se6 and Se8 have 1 Se at 2.43 to 2.46 Å, 1 Nb at 2.66 to 2.70 Å (Se–Se–Nb 64 to 65°) and 2 Rb at 3.49 to 3.69 Å. Se7 has 1 Se at 2.43 Å, 2 Nb at 2.69 and 3.03 Å and 2 Rb at 3.67 and 3.89 Å. Se9 has 1 Se at 2.46 Å, 2 Nb at 2.77 and 2.88 Å and 2 Rb at 3.91 and 4.20 Å. Se10 has 1 As at 2.48 Å, 1 Nb at 2.73 Å (As–Se–Nb 93°) and 2 Rb at 4.13 and 4.20 Å. Se11 has 1 As at 2.54 Å, 1 Nb at 2.81 Å (As–Se–Nb 90°) and 3 Rb (1 at 3.88, 1 at 3.93 and 1 at 3.99 Å). The shortest Nb–Nb distance is 3.91 Å.", "Formation energy: −0.775 eV per atom, from bcc Rb (space group Im-3m), bcc Nb (space group Im-3m), grey As (space group R-3m) and trigonal Se (space group P3_121).", "Magnetism: no moments survive from a start with parallel spins.", "Band gap (vdW-DF2): 1.09 eV, indirect, from Γ to a point near k = (0.87, 0.04, −0.55). The least direct gap is 1.15 eV, at a point near k = (0.71, 0.06, −0.56). Here k is in the reciprocal axes of the conventional cell."]}, "run_times": {"this_calculation": ["The learned potential PET-MAD, first guess at the structure, which DFT may not use (34 atoms): 11 s on 4 vCPUs (AMD EPYC).", "VASP, vdW-DF2 single point, 2 runs (34 atoms): 12 min (24 k-points) and 24 min (9 k-points, spin-polarised, light settings) on 32 vCPUs.", "The learned potential PET-OMat, finite-difference Hessian to precondition DFT's relaxation (34 atoms): 16 s on 4 vCPUs (Intel Xeon).", "VASP, vdW-DF2 relaxation (34 atoms, 9 k-points, 7 steps): 67 min on 32 vCPUs (AMD EPYC).", "VASP, vdW-DF2 single point with band energies (34 atoms, 12 k-points, bands at 105 k-points): 42 min on 32 vCPUs (AMD EPYC).", "Together these used 78 vCPU-hours."]}}